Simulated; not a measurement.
{"formula": "CrF5", "space_group": "P2_12_12_1", "property": "a calculation that gave no result", "of": {"calculation": "magnetocrystalline anisotropy", "settings": {"functional": "r2SCAN", "self-consistent": false}}, "method": {"name": "magnetocrystalline anisotropy, for the crystal as relaxed in r²SCAN+U+rVV10 (U = 1 eV on Cr)", "program": "dft"}, "notes": ["The remaining notes are on the crystal's structure and ground state.", "In our tests on five chlorides and bromides, the gap in r²SCAN with a U was up to 1.5 eV too narrow. We have tested no fluoride, whose gap may be several eV too narrow.", "r²SCAN+U+rVV10 can choose the wrong magnetic order, or give one to a crystal that really has none."], "structure": {"cell": {"a": 5.052, "b": 5.097, "c": 12.605}, "sites": [["Cr", "4a", 0.2071, 0.1402, 0.4021], ["F", "4a", 0.0208, 0.347, 0.5095], ["F", "4a", 0.0725, 0.631, 0.1744], ["F", "4a", 0.1155, 0.0365, 0.8119], ["F", "4a", 0.1235, 0.8845, 0.4817], ["F", "4a", 0.1943, 0.558, 0.862]], "relaxed_in": "r²SCAN+U+rVV10 (U = 1 eV on Cr)", "starting_structure": "a guess, made by putting other elements into another crystal's structure, and relaxing or resizing it with learned potentials"}, "ground_state": {"method": "r²SCAN+U+rVV10", "program": "dft", "energy_above_hull_meV_per_atom": 9, "magnetic_order": "antiferromagnetic"}, "notes_on_the_results": {"notes": ["The anisotropy is not settled, since the spins' response to spin–orbit coupling comes out unstable. An unstable response may be the method's fault, or the calculated collinear order may be no minimum.", "The remaining notes are on the crystal's structure and ground state.", "The crystal lies 9 meV per atom above another structure of this formula, one from the Materials Project in space group Pbcm."]}, "run_times": {"this_calculation": ["r²SCAN single point with force-theorem magnetic anisotropy, stopped by an error, 3 runs (24 atoms, 36 k-points, spin-polarised): 83 s to 1.9 min each on 16 vCPUs (AMD EPYC), summing to 4.9 min."]}}